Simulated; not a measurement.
{"formula": "Na2ZnSn2S6", "space_group": "Fdd2", "property": "relaxed structure and ground state", "method": {"name": "B3LYP", "program": "dft", "in_general": "The crystal is relaxed with density functional theory in a plane-wave PAW code, using B3LYP, a hybrid functional that was fitted to molecules, with a fifth of exact exchange, with spin. DFT starts from a learned potential's guess (PET-MAD or PET-OMat) where that lies near the starting structure, and from the starting structure too where the guess goes far. A few collinear magnetic orders are tried wherever a moment survives, and the relaxation keeps the starting symmetry unless such an order lowers it. All this is at 0 K, for perfectly ordered crystals, without zero-point energy, spin–orbit coupling, a Hubbard U or long-range dispersion forces. Here r²SCAN relaxes each crystal first and searches its magnetic orders. B3LYP then relaxes it again on a coarser k-mesh, and its energy is corrected to the usual mesh by the change that r²SCAN shows between the two. In HSE06, where we tested it, that leaves an error of about 2 meV per atom in an insulator, and up to 20 in a metal. Where both functionals give a crystal no moments and a gap of over 0.15 eV, and r²SCAN shows that the coarser mesh displaces its structure, that is corrected in the same way."}, "values": {"volume_Å3_per_atom": 27.56, "density_g_per_cm3": 2.96, "formation_energy_eV_per_atom": -0.843, "band_gap_eV": 2.99, "least_direct_gap_eV": 2.99, "magnetic_order": "none"}, "structure": {"cell": {"a": 13.226, "b": 24.529, "c": 7.476}, "sites": [["Na", "16b", 0.0804, 0.2047, 0], ["Zn", "8a", 0, 0, 0.2466], ["Sn", "16b", 0.1208, 0.1129, 0.5152], ["S", "16b", 0.0465, 0.4244, 0.5646], ["S", "16b", 0.0587, 0.3673, 0.0709], ["S", "16b", 0.1045, 0.27, 0.6767]], "relaxed_in": "B3LYP", "starting_structure": "a measured one from the Crystallography Open Database", "before_relaxation": {"space_group": "Fdd2", "cell": {"a": 12.951, "b": 23.58, "c": 7.285}, "sites": [["Na", "16b", 0.0803, 0.2028, 0], ["Zn", "8a", 0, 0, 0.2381], ["Sn", "16b", 0.1234, 0.1115, 0.511], ["S", "16b", 0.0374, 0.4209, 0.5546], ["S", "16b", 0.0545, 0.364, 0.0696], ["S", "16b", 0.1035, 0.266, 0.6728]]}}, "measured": ["Measured at an unlisted temperature: a = 12.951 Å, b = 23.580 Å and c = 7.285 Å (Yohannan and Vidyasagar, Journal of Solid State Chemistry, 2016; COD 1561496). The relaxed volume is 9.0% larger. In the measured cell, the relaxed fractional coordinates put every atom within 0.15 Å of its measured place."], "notes_on_the_results": {"notes": ["Relaxed Na₂ZnSn₂S₆: space group Fdd2, 22 atoms in the primitive cell, 27.56 Å³ per atom, 2.96 g/cm³", "Neighbours: Na has 4 S (1 at 2.85, 2 at 2.92 and 1 at 2.96 Å) [NaS₄, with angles of 84 to 143°]. Zn has 4 S (2 at 2.38 and 2 at 2.40 Å) [ZnS₄ tetrahedron]. Sn has 4 S (2 at 2.39, 1 at 2.46 and 1 at 2.47 Å) [SnS₄ tetrahedron, angles 101 to 115°]. S1 has 1 Zn at 2.38 Å, 1 Sn at 2.39 Å (Zn–S–Sn 105°) and 1 Na at 2.96 Å. S2 has 2 Sn at 2.46 and 2.47 Å (103° apart) and 1 Na at 2.92 Å. S3 has 1 Sn at 2.39 Å, 1 Zn at 2.40 Å (Sn–S–Zn 104°) and 2 Na at 2.85 and 2.92 Å. The shortest Zn–Sn distance is 3.77 Å, Na–Sn 3.79 Å and Sn–Sn 3.84 Å.", "Formation energy: −0.843 eV per atom, from bcc Na (space group Im-3m), hcp Zn (space group P6_3/mmc), grey Sn (space group Fd-3m) and orthorhombic S₈ (space group Fddd).", "Magnetism: no moments.", "r²SCAN had relaxed the crystal to 25.78 Å³ per atom.", "Band gap (B3LYP): 2.99 eV, direct, at Γ. On this structure r²SCAN's gap is 2.09 eV, and direct."]}, "run_times": {"this_calculation": ["r²SCAN single point, 2 runs (22 atoms): 11 s (12 k-points) and 35 s (20 k-points, spin-polarised) on 4 vCPUs (AMD EPYC).", "r²SCAN single point, 2 runs (22 atoms, 75 k-points): 9 to 12 s each on 16 vCPUs (AMD EPYC).", "r²SCAN relaxation (22 atoms, 20 k-points, 6 steps): 22 s on 16 vCPUs (AMD EPYC).", "B3LYP relaxation (22 atoms, 12 k-points, 7 steps): 76 s on 16 vCPUs (AMD EPYC).", "r²SCAN single point with band energies, 2 runs (22 atoms, 15 k-points): 8 s (bands at 14 k-points) and 59 s (bands at 28 k-points) on 16 vCPUs.", "r²SCAN single point with band energies (22 atoms, 15 k-points, bands at 8 k-points): 18 s on 4 vCPUs (AMD EPYC).", "B3LYP single point with band energies (22 atoms, 15 k-points, bands at 1 k-point): 42 s on 16 vCPUs (AMD EPYC).", "Together these used 65 vCPU-minutes."]}}